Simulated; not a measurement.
{"step": "SiH4* → SiH3* + H*", "face": "ScSi(010)", "about": "Part of a network of reactions for the thermal atomic layer deposition of ScSi on itself. The slab was cut from the crystal at rev-vdW-DF2's lattice (a = 3.975, b = 9.870, c = 3.658 Å), and is 7.6 Å thick, with its lowest 50% of atoms held and Sc and Si outermost. In rev-vdW-DF2 it had the lowest surface energy of 26 endings of 9 low-index faces that aren't polar, each in its smallest cell, at chemical potentials midway between those of the film's equilibria with its two neighbouring solids. In rev-vdW-DF2's tests of this slab with Cl, CO and an adatom, a finer k-mesh than the energies' moved an energy of adsorption by up to 0.01 eV (0.6%), a wider cell (where the site was the same) by 0.007 eV (0.3%), and more held layers by 0.02 eV (1.1%), where the percentages are of those energies' mean size. Its low work function can bring the program's warning of density in the vacuum, but 7.5 Å more vacuum moved the energies of HN(CH₃)₂, CH₃ and Br by at most 0.001 eV (0.1% of their binding).", "method": "Plane-wave PAW DFT in our DFT code. rev-vdW-DF2 made the structures and vibrations, from starts that learned potentials proposed, and r²SCAN+rVV10, optB88-vdW and RPBE are single points on those structures. optB88-vdW is close kin to rev-vdW-DF2, so their agreement shows little, and RPBE has no dispersion, so it binds large fragments too weakly. A star marks what is adsorbed. Each fragment is alone in its cell on a clean face, where a film that grows is crowded and rough. Energies are electronic, with no zero-point energy unless they say so. The slab is Sc32Si32, with its lowest 32 atoms held, in a cell of 1.16 nm² by 25 Å, with a dipole correction. Its k-mesh is 2×2 shifted for structures and 3×3 for energies, which are extrapolated from a Gaussian smearing of 0.2 eV. Each energy had a search for lower electronic states. rev-vdW-DF2's also tested for a magnet, and the other methods have spin only where it found one. Wavenumbers are with the slab held still, so by the reduced mass the stretch of a bond to one of its atoms is too low, by up to about half where that atom is much the lighter. Reactants and products are each at their lowest found, and apart, from runs that aren't among those timed here. For a metal complex that any cycle doses, a whole silane, H2, O2, O3 and N2O, that is only among the forms in which it lands from the gas. Free molecules and solids were relaxed in rev-vdW-DF2 too, in cells and meshes of their own, and each method has one cutoff for them and the slab. Atoms count as bonded within 1.22 times the sum of their covalent radii plus 0.1 Å, and hollows of different stacking aren't told apart.", "search": "The learned potential PET-MAD began 18 scans and 40 guesses with the bonds half made, and refined the lowest, which it also tried at 24 other places. Another learned potential climbed from 32 copies of the lowest tops. DFT tried 4 of the lowest paths, and a lower one may exist. Moves between sites and conformers are taken to be faster than the step. One calculator jumped between all these structures, which is the likely cause of any warning on its trajectory's energy.", "known_errors": ["Against 15 barriers of small molecules on Ru, Rh, Ir and NiAl, derived from measurements (three are those of functionals that match molecular beams, one of them RPBE), the mean absolute error was 0.41 eV (46% of the mean size) in rev-vdW-DF2, 0.50 (55%) in r²SCAN+rVV10, 0.35 (39%) in optB88-vdW and 0.16 (18%) in RPBE. On average rev-vdW-DF2 put the 7 from the gas 0.56 eV (77%) too low, the 5 splittings on the surface 0.29 eV (31%) too low and the 3 recombinations 0.28 eV (22%) too high. In rev-vdW-DF2, 29 differences between them of over 0.2 eV (0.87 on average) were 58% off, and 86% had the right sign. So rev-vdW-DF2 missed our pass mark (0.2 eV and 25%, with differences under 50% off and 85% right in sign). RPBE met it. Trends between faces are barely tested. No measured case had a halogen, a precursor or a large ligand, or was on Mo or a silicide.", "A random 162 steps were searched again on PET-MAD alone, about three times as hard and from another seed. In rev-vdW-DF2 its top was over 0.1 eV lower (about 14% of a typical barrier) in 24, and that much higher in 11. Only 10 of the lower ones were converged saddles that lead to the products, and those were at most 0.5 eV lower.", "As a test of the program alone, VASP made r²SCAN+rVV10 single points on the same structures for 1099 steps of smaller fragments without spin. Its barriers differed from our DFT code's by a mean 0.004 eV (0.6% of their mean size), and by at most 0.03."], "outcome": "The top is a saddle that was converged on DFT's forces, with a negative curvature along its mode. DFT relaxations from its two sides gave the structures before and after it. Those could stop at 0.05 eV/Å, so either may be a shelf and no true minimum.", "top_above_the_reactants_eV": {"rev-vdW-DF2": 0.28, "r²SCAN+rVV10": 0.33, "optB88-vdW": 0.3, "RPBE": 0.31, "range": "0.05 eV, 16% of their mean size (0.05 eV without RPBE)"}, "top_above_the_free_molecule_eV": {"rev-vdW-DF2": -0.8, "r²SCAN+rVV10": -0.84, "optB88-vdW": -0.81, "RPBE": -0.32, "range": "0.52 eV, 75% of their mean size (0.04 eV without RPBE)", "signs": "agree"}, "reaction_energy_eV": {"rev-vdW-DF2": -0.27, "r²SCAN+rVV10": -0.27, "optB88-vdW": -0.31, "RPBE": -0.31, "range": "0.04 eV, 14% of their mean size (0.04 eV without RPBE)", "signs": "agree"}, "rates": {"about": "By transition-state theory, at kT/h over the highest in free energy of the top and the two sides, with no tunnelling, diffusion or count of equivalent paths. Where two fragments meet, a constant is per site, and is to be multiplied by both coverages. The adsorbate's atoms vibrate harmonically on a rigid slab, with imaginary modes and those under 50 cm⁻¹ raised to that, which understates the entropy of what is loosely bound.", "°C": [200, 300, 400], "forward": {"rev-vdW-DF2_zero_point_change_to_the_top_eV": -0.09, "rev-vdW-DF2_prefactor_over_the_top_at_300_°C_per_s": "4.5e+12", "log10_rate_constant_per_s": {"rev-vdW-DF2": [10.5, 11.0, 11.2], "r²SCAN+rVV10": [10.0, 10.5, 10.8], "optB88-vdW": [10.3, 10.7, 11.1], "RPBE": [10.3, 10.7, 11.0], "range": [0.5, 0.5, 0.4], "range_without_RPBE": [0.5, 0.5, 0.4]}}, "backward": {"rev-vdW-DF2_zero_point_change_to_the_top_eV": -0.05, "rev-vdW-DF2_prefactor_over_the_top_at_300_°C_per_s": "2.6e+12", "log10_rate_constant_per_s": {"rev-vdW-DF2": [7.1, 8.1, 8.7], "r²SCAN+rVV10": [6.5, 7.6, 8.3], "optB88-vdW": [6.5, 7.5, 8.3], "RPBE": [6.4, 7.5, 8.2], "range": [0.7, 0.6, 0.5], "range_without_RPBE": [0.6, 0.6, 0.4]}}, "from_the_gas": {"about": "Of an ideal gas that is trapped at every collision, and then either leaves or takes this step, on 15 sites a nm².", "collisions_per_site_and_s_at_10_Pa": [14000.0, 13000.0, 12000.0], "log10_chance_per_collision": {"rev-vdW-DF2": [0.0, 0.0, 0.0], "r²SCAN+rVV10": [0.0, 0.0, 0.0], "optB88-vdW": [0.0, 0.0, 0.0], "RPBE": [0.0, -0.1, -0.2], "range": [0.0, 0.1, 0.2], "range_without_RPBE": [0.0, 0.0, 0.0]}}}, "in_rev-vdW-DF2": {"apart": {"SiH4*": "Si to 2 Sc; H to 1 Sc (×2)", "H*": "H to 2 Sc", "SiH3*": "Si to 2 Sc; H to 1 Sc"}, "along_the_path": {"before": {"eV_against_the_top_on_the_structures_mesh": -0.27, "parting_Si1–H3_Å": 1.71, "bonded": "Si to 2 Sc; H to 1 Sc (×2)"}, "top": {"eV_against_the_top_on_the_structures_mesh": 0.0, "parting_Si1–H3_Å": 2.06, "bonded": "Si to 2 Sc and 1 Si; H to 1 Sc (×2)"}, "after": {"eV_against_the_top_on_the_structures_mesh": -0.11, "parting_Si1–H3_Å": 3.0, "bonded": "Si to 2 Sc; H to 2 Sc; H to 1 Sc"}}, "at_the_top": {"bonds_to_the_slab_Å": {"Si1–Sc(s)": [2.77, 2.83], "Si1–Si(s)": [2.88], "H3–Sc(s)": [2.09], "H4–Sc(s)": [2.06]}, "own_bonds_Å": {"Si1–H2": 1.52, "Si1–H4": 1.64, "Si1–H5": 1.54}, "bader_charge_e": -1.17, "bader_charges_e": {"Si1": 1.43, "H2": -0.65, "H3": -0.56, "H4": -0.69, "H5": -0.69}, "work_function_eV": {"clean": 2.93, "with_it": 3.6}, "d_band_centre_of_the_bonded_atoms_when_clean_eV": 1.38, "largest_move_of_a_slab_atom_Å": 0.33, "wavenumbers_cm-1": "107i 97 160 288 363 447 596 690 806 894 958 1130 1425 1843 1990", "structure_Å": "Si1 0.00 0.00 2.10; H2 0.46 -0.05 3.55; H3 0.61 1.83 1.38; H4 -0.62 -1.52 2.10; H5 -1.35 0.72 2.23; Si(s) -0.56 0.68 -0.64; Sc(s) 1.96 0.74 0.20; Sc(s) -0.25 -1.91 0.11"}}, "run_times": ["a search for a fragment's poses with the learned potential PET-MAD (69 atoms): 219 s on 16 vCPUs (AMD EPYC).", "a search for a step's saddles with the learned potential PET-MAD (69 atoms): 610 s on 16 vCPUs (Intel Xeon).", "rev-vdW-DF2 search for a saddle and its ends in our DFT code, with the learned potential PET-MAD choosing the steps, 2 runs (69 atoms): 245 to 1,981 s each on 16 vCPUs (AMD EPYC, Intel Xeon).", "rev-vdW-DF2 relaxation of a slab in our DFT code (64 atoms): 66 s on 16 vCPUs (Intel Xeon).", "rev-vdW-DF2 single point on a slab in our DFT code, with a search for lower electronic states, 3 runs (64 to 69 atoms): 26 to 266 s each on 16 vCPUs (AMD EPYC, Intel Xeon).", "r²SCAN+rVV10 single point on a slab in our DFT code, with a search for lower electronic states, 2 runs (64 to 69 atoms): 99 to 157 s each on 16 vCPUs (AMD EPYC, Intel Xeon).", "optB88-vdW single point on a slab in our DFT code, with a search for lower electronic states, 2 runs (64 to 69 atoms): 34 to 124 s each on 16 vCPUs (AMD EPYC, Intel Xeon).", "RPBE single point on a slab in our DFT code, with a search for lower electronic states, 2 runs (64 to 69 atoms): 48 to 50 s each on 16 vCPUs (Intel Xeon).", "searches for saddles and their ends with a learned potential, and not DFT (69 atoms): 13 s on one shared H100.", "rev-vdW-DF2 force constants of an adsorbate by finite differences in our DFT code (69 atoms): 298 s on 16 vCPUs (AMD EPYC)."]}